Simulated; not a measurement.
{"formula": "ZrTiPd2", "space_group": "P2_1/m", "property": "magnetic ground state among collinear orders", "method": {"name": "r²SCAN", "program": "dft", "known_error": "On metals with no moment on V to Ni or in an f shell in our tests, it told rightly whether a magnet has a net moment or is an antiferromagnet in 4 of 7, gave moments to 7 of 18 that have no magnetic order, and made weak magnets' moments several times too large. Its competing phases and elements may have used any of our builds. Put on one zero, their energies agreed within 0.13 meV per atom in nine of ten, but about one magnetic run in fifty ended in another state."}, "notes": ["The moments are spins alone, and a site's is that within a sphere whose radius is about 0.4 of its atom's shortest bond.", "r²SCAN can give a metal moments that are too large, or that the real one lacks, and can choose the wrong order."], "caution": "Some of these results are doubtful; see the notes after them.", "values": {"magnetic_order": "antiferromagnetic", "kind_of_order_is_decided_in_this_method": true, "net_moment_μB_per_formula_unit": 0.0, "site_moments_μB": {"Ti": [0.72, -0.72]}, "list_of_orders": [{"order": "the ground state's order (spins opposed in all of the Ti–Ti pairs at 3.59 Å, half at 4.37 Å and 2/3 at 5.82 Å)", "energy_meV_per_magnetic_atom": -31}, {"order": "spins opposed in none of the Ti–Ti pairs at 3.59 Å, half at 4.37 Å and 2/3 at 5.82 Å (0.6 μB on Ti)", "energy_meV_per_magnetic_atom": -31}, {"order": "spins opposed in half of the Ti–Ti pairs at 3.59 Å, half at 4.37 Å and 2/3 at 5.82 Å", "energy_meV_per_magnetic_atom": -29}, {"order": "spins opposed in half of the Ti–Ti pairs at 3.59 Å, half at 4.37 Å and 2/3 at 5.82 Å (0.6 μB on Ti)", "energy_meV_per_magnetic_atom": -3.9}, {"order": "parallel spins (0.5 μB on Ti)", "energy_meV_per_magnetic_atom": 0}]}, "structure": {"cell": {"a": 5.613, "b": 4.65, "c": 5.813, "beta": 116.18}, "sites": [["Zr", "2e", 0.2012, 0.25, 0.3819], ["Ti", "2e", 0.2097, 0.25, 0.8876], ["Pd", "2e", 0.6758, 0.25, 0.3207], ["Pd", "2e", 0.6874, 0.25, 0.8415]], "relaxed_in": "r²SCAN", "starting_structure": "a calculated one from the Alexandria database"}, "ground_state": {"method": "r²SCAN", "program": "dft", "energy_above_hull_meV_per_atom": 53}, "notes_on_the_results": {"notes": ["By their coarse meshes of k-points, the list's energies can be several meV off.", "The crystal's relaxation began in space group Cmcm with 8 atoms in the primitive cell, and didn't keep that symmetry.", "Spins are opposed in all of the Ti–Ti pairs at 3.74 Å and in all at 3.92 Å. The spins form (001) layers 1.2 to 4.0 Å apart, two up and two down.", "This is the lowest state found from ten collinear starts. The list's distances and energies, per Ti, are from rougher runs with fewer k-points, on the structure to which parallel spins first relaxed. With the two compared states relaxed and with the full k-points, this state lies 38 meV per Ti below parallel spins. The list leaves out further states, from −2.7 up.", "Parallel spins gain 18.8 meV per Ti by a distortion that changes the crystal's symmetry, to which an opposed order led, and the comparison allows for that."]}}